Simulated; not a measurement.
{"formula": "BaCuP", "space_group": "P-6m2", "property": "phonon spectrum", "method": {"name": "harmonic phonons by finite displacements in r²SCAN", "program": "The DFT code for the forces and phonopy 4.13 for the interpolation, with our own scripts for the force constants and sums", "known_error": "In our tests of r²SCAN on insulators without moments, the highest optical frequency at Γ, without any longitudinal shift, was typically 1.3% from the measured one (91 crystals) and the entropy at 298 K 1.2% (62), with nine in ten within about 6 and 4%, but one soft polar mode was 30% too low."}, "notes": ["The force constants are from frozen waves at 4 distinct wavevectors, on a superlattice that is at least 8 Å across.", "On a superlattice under 10 Å across the displacements may be off by 5% or more, since it has few of the long waves on which they rest.", "The sums over the modes are given whether or not the crystal survives to each temperature, and leave out anharmonicity and thermal expansion.", "An instability between the calculated wavevectors could be missed, as could a weak one to a uniform strain.", "The Debye temperature is that of a Debye spectrum with the same mean frequency, and can lie far from the usual one, which rests on the sound waves.", "The dispersion's lines are in the reciprocal axes of the conventional cell, and run from Γ up to the wave that doubles the primitive cell. A point with * is interpolated, which is least sure for the lowest branches, and can make a real mode imaginary. On a superlattice under 10 Å across, a low mode with * can be off by half or more, as one was in our test of HfVGe. Without the LO–TO splitting, its longitudinal modes may be too low at ζ = 0, and any interpolated point is less sure."], "caution": "Some of these results are doubtful; see the notes after them.", "structure": {"cell": {"a": 4.176, "c": 4.614}, "sites": [["Ba", "1a", 0, 0, 0], ["Cu", "1d", "1/3", "2/3", 0.5], ["P", "1f", "2/3", "1/3", 0.5]], "relaxed_in": "r²SCAN", "starting_structure": "a calculated one from the Open Quantum Materials Database"}, "values": {"has_imaginary_modes": false, "highest_frequency_cm-1": 287, "optical_frequencies_at_gamma_cm-1": [109, 109, 129, 186, 232, 232], "frequencies_at_zone_boundary_cm-1": {"M": [70, 79, 109, 109, 130, 146, 162, 260, 287], "L": [75, 83, 88, 107, 142, 146, 191, 258, 278], "A": [75, 75, 87, 87, 125, 135, 229, 229, 229]}, "dispersion_cm-1": {"(ζ, 0, 0)": {"ζ = 0": [0, 0, 0, 109, 109, 129, 186, 232, 232], "ζ = 1/8*": [29, 30, 54, 109, 112, 128, 183, 236, 240], "ζ = 1/4*": [52, 55, 91, 109, 122, 128, 176, 246, 259], "ζ = 3/8*": [66, 73, 106, 109, 128, 138, 167, 256, 279], "ζ = 1/2": [70, 79, 109, 109, 130, 146, 162, 260, 287]}, "(ζ, ζ, 0)": {"ζ = 0": [0, 0, 0, 109, 109, 129, 186, 232, 232], "ζ = 1/6*": [60, 62, 96, 113, 125, 128, 173, 251, 265], "ζ = 1/4*": [77, 78, 101, 120, 132, 141, 161, 266, 280], "ζ = 1/3*": [80, 89, 96, 124, 137, 146, 155, 277, 278], "ζ = 1/2": [70, 79, 109, 109, 130, 146, 162, 260, 287]}, "(0, 0, ζ)": {"ζ = 0": [0, 0, 0, 109, 109, 129, 186, 232, 232], "ζ = 1/8*": [23, 23, 48, 108, 108, 131, 192, 232, 232], "ζ = 1/4*": [45, 45, 88, 103, 103, 134, 208, 231, 231], "ζ = 3/8*": [64, 64, 95, 95, 114, 136, 223, 230, 230], "ζ = 1/2": [75, 75, 87, 87, 125, 135, 229, 229, 229]}}, "density_of_states": {"bin_width_cm-1": 20, "percent_of_modes": [0, 1, 2, 15, 14, 13, 16, 6, 4, 5, 2, 3, 9, 10, 2]}, "mean_frequency_cm-1": 147, "mean_frequency_by_element_cm-1": {"Ba": 90, "Cu": 128, "P": 224}, "debye_temperature_of_the_mean_frequency_K": 282, "widest_gap_cm-1": 8, "branch_groups": [{"branches": 6, "range_cm-1": [0, 147], "kinetic_energy_percent": {"Ba": 49, "Cu": 46}}, {"branches": 3, "range_cm-1": [155, 287], "kinetic_energy_percent": {"P": 91}}], "zero_point_energy_meV_per_atom": 27.3, "vibrational_free_energy_meV_per_atom": {"50 K": 27, "100 K": 22, "200 K": 0, "298 K": -33, "600 K": -178, "1000 K": -430}, "vibrational_entropy_J_per_K_mol_atoms": {"50 K": 4.5, "100 K": 13.7, "200 K": 27.7, "298 K": 37.0, "600 K": 53.9, "1000 K": 66.6}, "isochoric_heat_capacity_J_per_K_mol_atoms": {"50 K": 9.1, "100 K": 17.3, "200 K": 22.4, "298 K": 23.7, "600 K": 24.6, "1000 K": 24.8}, "isochoric_specific_heat_at_298_K_J_per_g_K": 0.307, "mean_on_site_force_constant_N_per_m": {"Ba": 71, "Cu": 66, "P": 97}, "rms_displacement_along_one_axis_at_298_K_Å": {"Ba": 0.093, "Cu": 0.097, "P": 0.088}, "rms_displacement_along_one_axis_at_0_K_Å": {"Ba": 0.039, "Cu": 0.048, "P": 0.052}, "rms_displacement_by_axis_at_298_K_Å": {"Ba": {"c": 0.093, "perpendicular to c": 0.093}, "Cu": {"c": 0.093, "perpendicular to c": 0.1}, "P": {"c": 0.1, "perpendicular to c": 0.082}}}, "ground_state": {"method": "r²SCAN", "program": "dft", "energy_above_hull_meV_per_atom": 0, "magnetic_order": "none"}, "notes_on_the_results": {"notes": ["With so small a gap the electrons are smeared by 0.15 eV, as a metal's are, which can put some of them across it.", "The band gap in r²SCAN is too small for Born charges, so the LO–TO splitting is left out near Γ, and the top of each band of modes may be too low. So may the highest frequency, and any gap between the bands may be too wide or not be real.", "The zone's boundary is listed only where a wave doubles the cell. The softest mode there has 95% of its kinetic energy on Ba, and moves the atoms mostly perpendicular to c. Ba moves furthest.", "The remaining notes are on the crystal's structure and ground state.", "In r²SCAN, a gap as narrow as this crystal's is often half the real one, or less."]}, "run_times": {"this_property": ["r²SCAN single point (3 atoms, 2,688 k-points): 20 s on 4 vCPUs (AMD EPYC).", "r²SCAN single point, 14 runs: from 16 s (3 atoms, 2,688 k-points) to 31 s (6 atoms, 1,344 k-points) on 16 vCPUs (AMD EPYC), summing to 5.7 min.", "phonopy, phonon spectrum and thermal properties from given force constants (3 atoms): 1 s on 4 vCPUs (AMD EPYC).", "phonopy, phonon density of states from given force constants (3 atoms): 2 s on 4 vCPUs (AMD EPYC).", "phonopy, phonon dispersion from given force constants (3 atoms): 1 s on 4 vCPUs (AMD EPYC).", "Together these used 93 vCPU-minutes."]}}